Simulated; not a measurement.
{"formula": "Ba3CoON2", "space_group": "P4/mmm", "property": "electric field gradients and quadrupole couplings", "method": {"name": "r²SCAN", "program": "dft", "known_error": "In our tests on 74 crystals, none a known magnet or with a U, 83 quadrupole couplings lay typically 10% from the measured ones, but small ones can be far off, and in four salts with nearly degenerate d orbitals Fe's Mössbauer splittings were mostly 1.6 to 3 times too large."}, "notes": ["The gradients are for atoms at rest. Vzz is the tensor's principal value of largest size. A coupling is the size of eQVzz/h, for the isotope's tabulated quadrupole moment Q (Stone, IAEA, INDC(NDS)-0833, 2021). A site's number counts its element's sites in the structure's order.", "The gradients are those of the magnetic state, whose order, uneven filling of the orbitals or slight distortion can give a site a gradient or an asymmetry that the structure's symmetry forbids. Where it makes a site's atoms differ, the largest is given. An NQR line leaves out the hyperfine field of that order, which would split it.", "The remaining notes are on the crystal's structure and ground state.", "r²SCAN can choose the wrong magnetic order, or give one to a crystal that really has none."], "caution": "The crystal's structure or ground state is in some doubt; see the notes after the results.", "structure": {"cell": {"a": 4.061, "c": 9.248}, "sites": [["Ba", "1a", 0, 0, 0], ["Ba", "2h", 0.5, 0.5, 0.2886], ["Co", "1b", 0, 0, 0.5], ["O", "1c", 0.5, 0.5, 0], ["N", "2g", 0, 0, 0.3087]], "relaxed_in": "r²SCAN", "starting_structure": "a calculated one, made by putting other elements into a structure from the Materials Project or the Crystallography Open Database and relaxing it with the learned potential PET-OMat"}, "values": {"sites": {"Ba1": {"Vzz_1e21_V_per_m2": -7.4, "asymmetry": 0.01, "isotope": "137Ba", "quadrupole_coupling_size_MHz": 42.2, "highest_NQR_line_MHz": 21.1}, "Ba2": {"Vzz_1e21_V_per_m2": 13.2, "asymmetry": 0.01, "isotope": "137Ba", "quadrupole_coupling_size_MHz": 75.3, "highest_NQR_line_MHz": 37.6}, "Co": {"Vzz_1e21_V_per_m2": -26.1, "asymmetry": 0.01, "Vzz_axis": "along c (towards a neighbouring N)", "isotope": "59Co", "quadrupole_coupling_size_MHz": 265, "highest_NQR_line_MHz": 56.8}, "O": {"Vzz_1e21_V_per_m2": -1.48, "asymmetry": 0.01, "isotope": "17O", "quadrupole_coupling_size_MHz": 0.914, "highest_NQR_line_MHz": 0.274}, "N": {"Vzz_1e21_V_per_m2": -2.42, "asymmetry": 0.02, "isotope": "14N", "quadrupole_coupling_size_MHz": 1.2, "highest_NQR_line_MHz": 0.905}}}, "ground_state": {"method": "r²SCAN", "program": "dft", "energy_above_hull_meV_per_atom": 24, "magnetic_order": "antiferromagnetic"}, "notes_on_the_results": {"notes": ["By Löwdin's projections, Co's d orbitals hold 7.31 electrons, and dxy + dx²−y² − (dxz + dyz)/2 − dz² is +0.04, with z along the axis of Vzz. These counts move charge from anions to cations, so they compare only between sites with like neighbours, and to about 0.03 electron. A positive imbalance makes Vzz more positive, but uneven p orbitals, which aren't counted, often outweigh it.", "The remaining notes are on the crystal's structure and ground state.", "A non-collinear magnetic order, of which none was calculated, is likely to be lower.", "In its magnetic order, a distortion shifts atoms by up to 0.02 Å, which is averaged out in the structure that is given.", "Without a U, the gap in r²SCAN of a compound with moments on an open d shell can be several times too narrow."]}, "run_times": {"this_property": ["r²SCAN single point with electric field gradients (28 atoms, 64 k-points, spin-polarised): 34 s on 16 vCPUs (AMD EPYC).", "r²SCAN single point (28 atoms, 64 k-points, spin-polarised): 43 s on 16 vCPUs (AMD EPYC).", "Together these used 21 vCPU-minutes."]}}